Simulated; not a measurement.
{"formula": "AgZn2InS4", "space_group": "I-42m", "property": "dielectric response", "method": {"name": "r²SCAN perturbation theory, at 0 K", "program": "dft"}, "notes": ["The indices and the reflectance, at normal incidence, hold well below the gap and above the vibrations, and the polarisability is by Clausius and Mossotti's relation. A single permittivity is a mean over directions, and the single index and the reflectance follow from the mean electronic permittivity. The principal indices are listed lowest first, and the birefringence is their spread.", "Tensors have x along a and y in the plane of a and b, and a Born tensor is that of the atom at its site's listed position, with a row for each direction of the field.", "The listed frequencies are harmonic, at Γ and transverse, with each degenerate set given once. Stability away from Γ wasn't calculated.", "The static permittivity is for a cell that keeps its shape, so it leaves out any part from a piezoelectric strain.", "The remaining notes are on the crystal's structure and ground state.", "r²SCAN puts Cu's and Ag's filled d levels too high, so such a compound's gap is typically 0.6 to 1.1 eV too narrow, and can close."], "caution": "Some of these results are doubtful; see the notes after them.", "structure": {"cell": {"a": 5.588, "c": 11.236}, "sites": [["Ag", "2a", 0, 0, 0], ["Zn", "4d", 0, 0.5, 0.25], ["In", "2b", 0, 0, 0.5], ["S", "8i", 0.2455, 0.2455, 0.3637]], "relaxed_in": "r²SCAN", "starting_structure": "a calculated one, made by putting other elements into a structure from the Materials Project or the Crystallography Open Database and relaxing it with the learned potential PET-OMat"}, "values": {"static_permittivity": 9.15, "electronic_permittivity": 5.99, "ionic_permittivity": 3.16, "refractive_index": 2.45, "principal_refractive_indices": [2.44, 2.44, 2.464], "birefringence": 0.025, "reflectance_below_the_gap": 0.176, "electronic_polarisability_Å3_per_formula_unit": 26.2, "static_permittivity_tensor": [[9.07, 0, 0], [0, 9.07, 0], [0, 0, 9.31]], "electronic_permittivity_tensor": [[5.95, 0, 0], [0, 5.95, 0], [0, 0, 6.07]], "born_charges_e": [{"site": "Ag", "mean": 0.98}, {"site": "Zn", "mean": 2.08, "tensor": [[2.14, 0.14, 0], [-0.14, 2.14, 0], [0, 0, 1.96]]}, {"site": "In", "mean": 2.88, "tensor": [[2.73, 0, 0], [0, 2.73, 0], [0, 0, 3.17]]}, {"site": "S", "mean": -2.0, "tensor": [[-2.0, 0.16, 0.32], [0.16, -2.0, 0.32], [0.24, 0.24, -2.02]]}], "infrared_active_frequencies_cm-1": [56, 67, 91, 158, 175, 242, 246, 278, 319, 334], "permittivity_that_each_adds": [0.0, 0.05, 0.0, 0.1, 0.04, 0.83, 1.23, 0.66, 0.09, 0.17], "other_optical_frequencies_cm-1": [94, 267, 289, 300, 325], "highest_polar_longitudinal_frequency_cm-1": 356}, "ground_state": {"method": "r²SCAN", "program": "dft", "energy_above_hull_meV_per_atom": 18, "magnetic_order": "none"}, "notes_on_the_results": {"notes": ["The k-mesh may be coarse for the vibrations. It wasn't refined further, since a small error in their forces would change the static permittivity by under 4%.", "Of the 3.16 that the ions add to the mean permittivity, 1.23 comes from the vibration at 246 cm⁻¹ (kinetic energy 71% S and 18% Zn), 0.83 from that at 242 cm⁻¹ (68% S and 28% Zn) and 0.66 from that at 278 cm⁻¹ (78% S and 20% Zn). The lowest vibration that adds 0.1 or more is at 158 cm⁻¹ (72% Zn, 12% Ag and 11% S), and adds 0.10. The polar vibrations' mean frequency, weighted by what each adds and taken over inverse squares, is 248 cm⁻¹. That leaves out those under 158 cm⁻¹, which together add only 0.05.", "The lowest optical vibration's kinetic energy is 57% Ag, 29% Zn and 13% S, and the highest one's 86% S and 13% In."], "on_the_method": {"known_error": "In our tests against measurements, in r²SCAN, electronic permittivities over 5, in transition metals' compounds, were typically 16% too high (12 crystals), and static ones under 20 in those compounds were 13% off (10, mostly measured at room temperature)."}}, "run_times": {"this_property": ["r²SCAN DFPT Γ-point phonons, permittivity and Born charges with their ground state (8 atoms, 5×5×5 k-mesh, 7×7×7 k-mesh for the density and further k-points of its own for the field's response): 28 s on 16 vCPUs (AMD EPYC)."]}}